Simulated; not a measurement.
{"formula": "Zn2GaCr3Te8", "space_group": "R-3m", "property": "surface energy and work function", "of": {"face": "(0 0 0 1)", "terminations": ["Ga, with Zn at 0.86 Å beneath it as cut", "Zn, with 4 Te at 0.89 Å beneath it as cut"]}, "method": {"name": "r²SCAN+rVV10 on a slab", "program": "dft", "known_error": "In our r²SCAN tests on four faces of Fe and Ni, work functions were 0.25 to 1.0 eV too low, and Fe's mean surface energy matched measurement; other magnets' are untested."}, "notes": ["The slab was started in the crystal's magnetic order, and no other was tried at the face.", "The surface stress is rough: in our test on one face of a metal, it went from 0.8 to 1.9 N/m with the mesh and the thickness.", "The moments are sizes, for each element's outermost atoms, however deep those lie. Each is within a sphere whose radius is about 0.4 of its atom's shortest bond, so a change in that bond at the face changes the value by that alone.", "The cut breaks 5.3 Ga–Te (2.79 Å) and 3.5 Zn–Te (2.66 Å) bonds per nm², for the two new faces together.", "The slab's two sides differ, so its energy and stress are their means, and any pair of numbers is in the order of the terminations.", "The slab is bare and stoichiometric. A learned potential (PET-OMat) chose its cut and starting positions, from which r²SCAN+rVV10 relaxed it, with its middle held. A reconstruction may have been missed, and no other thickness was tried.", "The values leave out spin–orbit coupling.", "The remaining notes are on the crystal's structure and ground state.", "The ground state's band edges weren't searched for again with spin–orbit coupling, so its gap with that may be too wide. The ground state's two gaps alone don't show whether spin–orbit coupling has inverted the bands.", "r²SCAN+rVV10 can give a metal moments that are too large, or that the real one lacks, and can choose the wrong order."], "caution": "Some of these results are doubtful; see the notes after them.", "values": {"mean_surface_energy_J_per_m2": 0.52, "work_function_eV": [4.7, 5.7], "mean_tensile_surface_stress_averaged_over_directions_N_per_m": 0.5, "outer_atoms_move_out_from_slab_middle_A": [{"Ga": 0.4}, {"Zn": -1.15}], "moment_within_spheres_of_topmost_atoms_μB": [{"Cr": 3.13}, {"Cr": 3.14}], "their_moment_within_spheres_in_the_crystal_μB": [{"Cr": 3.12}, {"Cr": 3.12}]}, "structure": {"cell": {"a": 8.078, "c": 19.641}, "sites": [["Zn", "6c", 0, 0, 0.377], ["Ga", "3a", 0, 0, 0], ["Cr", "9d", 0.5, 0, 0.5], ["Te", "6c", 0, 0, 0.2417], ["Te", "18h", 0.156, 0.844, 0.0884]], "relaxed_in": "r²SCAN+rVV10", "starting_structure": "a calculated one, made by putting other elements into a structure from the Materials Project or the Crystallography Open Database and relaxing it with the learned potential PET-OMat", "slab": {"atoms": 28, "thickness_A": 13.1, "surface_cell": {"a": 8.08, "b": 8.08, "gamma": 120.0}}}, "ground_state": {"method": "r²SCAN+rVV10", "program": "dft", "energy_above_hull_meV_per_atom": 37, "magnetic_order": "antiferromagnetic"}, "notes_on_the_results": {"notes": ["Relaxing moves Zn atoms by up to 1.2 Å, so the values are of a face that has rearranged, and may no longer end as it was cut.", "Another cut of this face gives 0.51 J/m².", "The remaining notes are on the crystal's structure and ground state.", "The ground state's bands, in r²SCAN+rVV10, touch or overlap only slightly, and that functional can close a real gap."]}, "run_times": {"this_property": ["The learned potential PET-OMat, first guess at the structure, which DFT may not use (28 atoms): 7 s on 4 vCPUs (AMD EPYC).", "The learned potential PET-OMat, screening and relaxations of candidate slabs, 3 runs (at most 96 atoms): from 67 s (1 face) to 3.3 min (9 faces) on 16 vCPUs, summing to 5.8 min.", "r²SCAN+rVV10 relaxation in a fixed cell, 5 runs (spin-polarised, cell with vacuum): from 29 s (28 atoms, 25 k-points, 4 steps) to 23 min (56 atoms, 15 k-points, 9 steps) on 16 vCPUs, summing to 36 min.", "r²SCAN+rVV10 single point, 9 runs (spin-polarised): from 32 s (28 atoms, 49 k-points, cell with vacuum) to 7.7 min (56 atoms, 28 k-points, cell with vacuum) on 16 vCPUs, summing to 25 min.", "Together these used 18 vCPU-hours.", "These runs were for 5 cuts of its faces together."]}}